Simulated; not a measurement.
{"formula": "FeO(SO4)", "space_group": "C2/c", "property": "altermagnetism and spin splitting", "method": {"name": "r²SCAN+U (U = 2.5 eV on Fe)", "program": "dft", "known_error": "Its classing of a given order agreed with a second analysis for all 137 antiferromagnets in our tests, so it is as sure as the calculated order and structure."}, "notes": ["These values belong to the calculated collinear order, which may well not be the real one, and another order would have others.", "In the calculated order, spins are opposed in half of the Fe–Fe pairs at 3.36 Å. The real crystal's pattern can be another.", "The remaining notes are on the crystal's structure and ground state.", "In our tests on oxides, the gap in r²SCAN with a U missed measured ones by 0.5 eV on average, and was about as often too wide as too narrow.", "r²SCAN+U can choose the wrong magnetic order, or give one to a crystal that really has none."], "caution": "The crystal's structure or ground state is in some doubt; see the notes after the results.", "structure": {"cell": {"a": 6.723, "b": 7.961, "c": 6.71, "beta": 114.6}, "sites": [["Fe", "4a", 0, 0, 0], ["S", "4e", 0, 0.3306, 0.25], ["O", "4e", 0, 0.9217, 0.25], ["O", "8f", 0.0944, 0.2227, 0.1291], ["O", "8f", 0.1746, 0.4355, 0.4054]], "relaxed_in": "r²SCAN+U (U = 2.5 eV on Fe)", "starting_structure": "a calculated one from the Alexandria database"}, "values": {"is_altermagnet": false, "largest_spin_moment_within_a_sphere_μB": 3.3, "best_other_order_less_best_altermagnet_meV_per_magnetic_atom": -35}, "ground_state": {"method": "r²SCAN+U", "program": "dft", "energy_above_hull_meV_per_atom": 159, "magnetic_order": "antiferromagnetic"}, "notes_on_the_results": {"notes": ["It isn't an altermagnet, since a translation takes one spin's atoms to the other's, which makes the two spins' bands the same at every k-point. Of the orders that were searched, the best altermagnet lies 35 meV per Fe higher. That compares the best order of each sort on the structure and k-points of the search's rougher runs, and so leaves out what each gains by relaxing.", "The remaining notes are on the crystal's structure and ground state.", "In its magnetic order, a distortion shifts atoms by up to 0.02 Å, which is averaged out in the structure that is given."]}}